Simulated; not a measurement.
{"film": "amorphous SiOₓ with x = 1.5", "guest": "Sb", "method": "Plane-wave PAW DFT in our DFT code, at Γ, in fixed periodic cells with one added atom of the guest. Many starts were proposed by a learned potential, and r²SCAN found every structure here, with a cutoff of 330 eV, coarse grids and a held total spin. Energies are single points at those structures, with a free spin and the program's search for lower electronic states, in r²SCAN, r²SCAN+rVV10 and PBEsol at 570 eV, and in HSE06 and DD-PBE0 at 510 eV. (The cutoffs are smooth, and the program's warnings quote their upper ends, 10% higher.) Another method may prefer another site, spin or path than r²SCAN's. DD-PBE0 is PBE0 with 1/ε∞ of exact exchange, here 0.39. A full shell with a wide gap was tested for a magnetic state only in r²SCAN. There is no spin–orbit coupling, and no thermal or zero-point term. A cell's highest filled and lowest empty Kohn–Sham levels are given where they lie at the guest, shifted for its images, which can put them outside the gap.", "cells": "The film is modelled by 5 periodic cells, with no surface, which were chosen from 12 for a low energy and a wide gap. Each was built from chosen groups, with no dangling bond, by Wooten, Winer and Weaire's bond switching on our own rough springs, at a chosen 2.2 g/cm³, so its chemistry is assumed, and a deposited film has more defects. The learned potential PET-MAD-S 1.6 then relaxed each, with or without a brief anneal, and kept whichever of 60 or more local disturbances lowered it, and r²SCAN+rVV10 relaxed it to zero stress. This record uses 2 of them.", "check_against_measurements": "We found no measured energy of solution or charge level to check these against. Ten ions' bonds in silica, two silicate glasses and As₂Se₃ were a mean of 3.7% from those in X-ray absorption, and mostly too long, which missed our mark of 3%. The measured ions have compensating charges nearby, which these lack, and six are in a glass of another composition.", "known_errors": "Cells scatter by a median 0.14 eV, and in 10 trials another seed's first search moved the stablest energy by a mean of 0.15 eV (each about 6% of a typical one), and at worst by 0.65 eV. In cells four times as large, 9 energies at charge +1 moved by a mean of 0.02 eV (about 1%), 16 at +2 by 0.10 eV (2%), and 10 at higher charges by 0.25 eV (5%), and at worst by 0.53 eV. About a tenth of charged sites have a potential that is centred away from the guest, and can be further off. VASP's r²SCAN, at the same structures, differed from 21 energies of solution by a mean of 0.04 eV (1.5%). A search twice as hard found a site over 0.1 eV lower for 16 of 81 charges, and ended that much higher for 3. Real films have rarer and deeper sites, and other defects, than a few small cells do, and their density may differ.", "film_alone": {"atoms_in_a_cell": {"Si": 44, "O": 66}, "density_g_per_cm3": 2.22, "r²SCAN_permittivity_at_Γ_as_a_median_of_three_cells": {"static": 4.45, "optical": 2.58}, "gap_at_Γ_eV": {"r²SCAN": 3.25, "r²SCAN+rVV10": 3.2, "PBEsol": 2.83, "HSE06": 4.02, "DD-PBE0": 5.84}}, "definitions": "An energy of solution is that of moving one atom from its own crystal (rhombohedral Sb, relaxed in each semilocal method on a dense mesh), or from the vacuum, to the lowest site found in a cell. Any electrons go to or from the middle of that method's gap. A real contact sets another Fermi level, and each eV higher adds the charge × 1 eV, so a negative energy needn't mean that the metal dissolves. A charge is the whole cell's, and needn't be the guest's oxidation state. Its images are corrected by Kumagai and Oba's scheme. Charges from −1 to +3 were tried. A learned potential relaxed over 100 starts in a cell, in its voids and its bonds, and at each charge r²SCAN relaxed the lowest few and some others. In cell 1 r²SCAN also started from low sites found there for Sn. The guest replaces no atom, so a slow reaction with the film could end lower. A charge has values only if r²SCAN leaves no loose electron, hole or spin in the film in at least half of the cells, though the film's own bonds may take up or give a pair of electrons. A level under 0 or over the gap lies in a band. Two of the film's atoms count as bonded up to 0.33 Å over their covalent radii's sum, unless both are Si, Ge, B or P and they share two or more N, O or C neighbours. A bond is listed as broken or made only if their distance also changes by over 0.5 Å, and a metal's contacts with metals, Si or Ge aren't listed.", "stablest_charge_at_mid-gap": {"r²SCAN": "0", "r²SCAN+rVV10": "0", "PBEsol": "0", "HSE06": "0", "DD-PBE0": "0"}, "its_mean_energy_of_solution_eV": {"from_its_crystal": {"r²SCAN": 1.96, "r²SCAN+rVV10": 1.8, "PBEsol": 2.14}, "from_the_free_atom": {"r²SCAN": -0.58, "r²SCAN+rVV10": -0.99, "PBEsol": -0.96, "HSE06": -0.24, "DD-PBE0": -0.18}}, "references'_moments_μB": {"the_free_atom": 3.0}, "mean_charge_levels_over_the_valence_edge_eV": {"r²SCAN": {"+3/+2": -1.21, "+2/+1": -0.11, "+1/0": 0.45, "0/−1": 1.99}, "r²SCAN+rVV10": {"+3/+2": -1.23, "+2/+1": -0.09, "+1/0": 0.43, "0/−1": 1.96}, "PBEsol": {"+3/+2": -1.18, "+2/+1": -0.32, "+1/0": 0.54, "0/−1": 1.65}, "HSE06": {"+3/+2": -0.56, "+2/+1": 0.21, "+1/0": 1.01, "0/−1": 2.48}, "DD-PBE0": {"+3/+2": 0.43, "+2/+1": 1.18, "+1/0": 1.85, "0/−1": 3.51}}, "methods_agree_on": {"the_stablest_charge": true, "the_sign_from_its_crystal": true, "the_sign_from_the_free_atom": true}, "by_charge": {"−1": {"mean_from_its_crystal_eV": {"r²SCAN": 2.33, "r²SCAN+rVV10": 2.16, "PBEsol": 2.38}, "mean_from_the_free_atom_eV": {"r²SCAN": -0.21, "r²SCAN+rVV10": -0.63, "PBEsol": -0.72, "HSE06": 0.23, "DD-PBE0": 0.41}, "r²SCAN_lowest_sites": {"cell 1": {"from_its_crystal_eV": 2.9, "charge_correction_in_that_eV": 0.35, "film's_bonds_changed": {"broken": {"Si–Si": 1}}, "neighbours_Å": "Si 2.42, Si 2.45", "cell's_moment_μB": 0, "highest_filled_level": {"over_the_film's_valence_edge_eV": 2.62, "share_on_the_guest": 0.6}, "atoms_within_3.6_Å_of_the_guest_xyz": "Si -1.68 1.49 -0.88; Si 1.65 1.76 -0.44; O 2.65 1.68 0.91; O 2.44 1.24 -1.80; O -2.86 0.51 -1.54; O -2.36 2.32 0.40; O -0.84 -1.10 3.05; O -1.52 -2.82 1.08; O 1.05 -0.72 -3.29; Si 2.42 -0.14 -2.65"}, "cell 2": {"from_its_crystal_eV": 1.76, "charge_correction_in_that_eV": 0.37, "film's_bonds_changed": {"broken": {"Si–Si": 1}}, "neighbours_Å": "Si 2.50, Si 2.51", "cell's_moment_μB": 0, "highest_filled_level": {"over_the_film's_valence_edge_eV": 2.12, "share_on_the_guest": 0.54}, "atoms_within_3.6_Å_of_the_guest_xyz": "Si 1.04 0.73 2.15; Si 2.00 -1.49 -0.16; O 2.39 -1.60 -1.77; O -3.09 0.45 1.37; O 0.55 -0.56 -3.37; Si 1.57 2.84 1.33; O 0.18 0.40 3.53; O 0.29 3.50 0.55; O -0.13 -3.14 1.75"}}}, "0": {"mean_from_its_crystal_eV": {"r²SCAN": 1.96, "r²SCAN+rVV10": 1.8, "PBEsol": 2.14}, "mean_from_the_free_atom_eV": {"r²SCAN": -0.58, "r²SCAN+rVV10": -0.99, "PBEsol": -0.96, "HSE06": -0.24, "DD-PBE0": -0.18}, "r²SCAN_lowest_sites": {"cell 1": {"from_its_crystal_eV": 2.37, "film's_bonds_changed": {"broken": {"Si–Si": 1}}, "neighbours_Å": "Si 2.48, Si 2.51", "cell's_moment_μB": 1.0, "guest's_Hirshfeld_moment_μB": 0.72, "highest_filled_level": {"over_the_film's_valence_edge_eV": 0.4, "share_on_the_guest": 0.62}, "lowest_empty_level": {"over_the_film's_valence_edge_eV": 1.99, "share_on_the_guest": 0.61}, "atoms_within_3.6_Å_of_the_guest_xyz": "Si -1.79 1.46 -0.89; Si 1.69 1.81 -0.43; O -0.88 -1.03 2.89; O 2.39 1.19 -1.77; O 2.58 1.69 0.96; O -2.84 0.39 -1.57; O -2.41 2.16 0.45; O 0.96 -0.71 -3.14; O -1.57 -2.84 1.07; Si 2.40 -0.18 -2.64"}, "cell 2": {"from_its_crystal_eV": 1.55, "film's_bonds_changed": {"broken": {"Si–Si": 1}}, "neighbours_Å": "Si 2.56, Si 2.56", "cell's_moment_μB": 1.0, "guest's_Hirshfeld_moment_μB": 0.67, "lowest_empty_level": {"over_the_film's_valence_edge_eV": 1.44, "share_on_the_guest": 0.56}, "atoms_within_3.6_Å_of_the_guest_xyz": "Si 1.08 0.83 2.16; Si 2.08 -1.47 -0.24; O -0.12 -2.95 1.66; O -3.09 0.51 1.32; O 2.44 -1.48 -1.84; O 0.58 -0.44 -3.39; O 0.17 0.43 3.47; O 0.24 3.48 0.48; Si 1.56 2.93 1.28"}}}, "+1": {"mean_from_its_crystal_eV": {"r²SCAN": 3.13, "r²SCAN+rVV10": 2.97, "PBEsol": 3.02}, "mean_from_the_free_atom_eV": {"r²SCAN": 0.59, "r²SCAN+rVV10": 0.18, "PBEsol": -0.08, "HSE06": 0.77, "DD-PBE0": 0.89}, "r²SCAN_lowest_sites": {"cell 1": {"from_its_crystal_eV": 3.5, "charge_correction_in_that_eV": 0.33, "film's_bonds_changed": {"broken": {"Si–Si": 1}}, "neighbours_Å": "O 2.23, Si 2.59, Si 2.60", "cell's_moment_μB": 0, "lowest_empty_level": {"over_the_film's_valence_edge_eV": 1.22, "share_on_the_guest": 0.51}, "atoms_within_3.6_Å_of_the_guest_xyz": "O -2.14 -0.15 0.57; Si 0.15 -1.54 2.08; Si 1.07 1.65 1.70; O 1.05 2.91 0.71; Si -2.20 -1.34 1.86; O 0.93 -2.85 1.55; O 2.60 1.08 1.90; O 2.46 -2.29 -0.68; Si -3.49 0.77 -0.02"}, "cell 2": {"from_its_crystal_eV": 2.77, "charge_correction_in_that_eV": 0.3, "film's_bonds_changed": {"broken": {"Si–Si": 1}, "made": {"Si–O": 1}}, "neighbours_Å": "Si 2.51, Si 2.54, Si 2.63", "cell's_moment_μB": 0, "atoms_within_3.6_Å_of_the_guest_xyz": "Si 0.96 0.67 2.22; Si 1.04 2.30 0.21; Si 1.93 -1.73 -0.45; O -0.13 3.33 -0.14; O 1.14 2.45 1.97; O 2.20 -1.59 -2.04; O -3.31 0.07 0.82; O 2.50 0.30 2.32; O -0.40 -3.36 1.07; O 0.13 0.29 3.54"}}}, "+2": {"mean_from_its_crystal_eV": {"r²SCAN": 4.87, "r²SCAN+rVV10": 4.66, "PBEsol": 4.76}, "mean_from_the_free_atom_eV": {"r²SCAN": 2.33, "r²SCAN+rVV10": 1.87, "PBEsol": 1.66, "HSE06": 2.57, "DD-PBE0": 2.62}, "r²SCAN_lowest_sites": {"cell 1": {"from_its_crystal_eV": 5.13, "charge_correction_in_that_eV": 1.2, "film's_bonds_changed": {"broken": {"Si–Si": 1, "Si–O": 1}, "made": {"Si–O": 2}}, "neighbours_Å": "Si 2.44, Si 2.61", "cell's_moment_μB": 1.0, "guest's_Hirshfeld_moment_μB": 0.64, "highest_filled_level": {"over_the_film's_valence_edge_eV": -1.29, "share_on_the_guest": 0.52}, "lowest_empty_level": {"over_the_film's_valence_edge_eV": 0.08, "share_on_the_guest": 0.48}, "atoms_within_3.6_Å_of_the_guest_xyz": "Si -0.19 -2.34 -0.66; Si 1.74 -0.89 -1.73; O -1.70 2.22 -0.62; O -0.84 1.21 2.69; O 2.51 -0.38 1.77; O -3.18 0.46 0.74; O 3.11 -0.78 -0.82; O -1.05 0.27 -3.22; O 1.61 0.12 -3.00; O 0.26 2.33 -2.48; O 0.06 -3.42 0.49; Si -3.32 -1.14 0.77; O -1.21 -2.89 -1.77"}, "cell 2": {"from_its_crystal_eV": 4.61, "charge_correction_in_that_eV": 1.11, "film's_bonds_changed": {"broken": {"Si–Si": 2}, "made": {"Si–O": 1}}, "neighbours_Å": "Si 2.60, Si 2.65, Si 2.72", "cell's_moment_μB": 1.0, "guest's_Hirshfeld_moment_μB": 0.55, "lowest_empty_level": {"over_the_film's_valence_edge_eV": -0.89, "share_on_the_guest": 0.45}, "atoms_within_3.6_Å_of_the_guest_xyz": "Si 1.00 0.91 2.22; Si 2.14 -1.54 -0.23; Si -2.49 -0.84 0.70; O 2.44 -1.46 -1.81; O -0.12 -2.90 1.71; O -3.07 0.54 1.33; O 0.55 -0.44 -3.35; O 0.09 0.47 3.50; O 0.24 3.52 0.49; Si 1.55 2.97 1.29"}}}, "+3": {"mean_from_its_crystal_eV": {"r²SCAN": 7.7, "r²SCAN+rVV10": 7.49, "PBEsol": 7.36}, "mean_from_the_free_atom_eV": {"r²SCAN": 5.16, "r²SCAN+rVV10": 4.7, "PBEsol": 4.26, "HSE06": 5.14, "DD-PBE0": 5.11}, "r²SCAN_lowest_sites": {"cell 1": {"from_its_crystal_eV": 7.32, "charge_correction_in_that_eV": 2.87, "film's_bonds_changed": {"broken": {"Si–Si": 3, "Si–O": 1}, "made": {"Si–O": 3}}, "neighbours_Å": "Si 2.47, Si 2.53, Si 2.53, Si 2.56", "cell's_moment_μB": 0, "atoms_within_3.6_Å_of_the_guest_xyz": "Si -2.15 -0.92 -0.77; Si 1.59 -1.53 -1.24; Si -0.69 2.29 -0.82; Si 0.10 -1.40 2.13; O 1.49 1.56 1.97; O 0.68 2.84 -1.36; Si 0.76 0.61 3.07; O -1.70 1.86 -2.01; O 2.21 -2.46 -0.09; O 2.68 -0.58 -1.86; O 0.66 -2.37 -2.23; O -2.99 -1.36 0.69; O -2.07 -1.87 -2.02; O -1.50 3.11 0.32; O -3.42 0.21 -1.02"}, "cell 2": {"from_its_crystal_eV": 8.08, "charge_correction_in_that_eV": 2.7, "film's_bonds_changed": {"broken": {"Si–Si": 2}, "made": {"Si–O": 1}}, "neighbours_Å": "O 2.27, Si 2.62, Si 2.66, Si 2.74", "cell's_moment_μB": 0, "lowest_empty_level": {"over_the_film's_valence_edge_eV": -1.36, "share_on_the_guest": 0.45}, "atoms_within_3.6_Å_of_the_guest_xyz": "O -0.14 -2.01 1.05; Si 1.03 1.38 1.98; Si 2.33 -1.13 -0.59; Si -2.69 -0.36 0.41; Si 1.10 -2.92 0.24; Si -1.74 -2.11 1.80; O 2.56 -0.85 -2.14; O 0.15 1.02 3.29; O -3.15 1.09 0.90; O 2.54 0.82 2.29"}}}}, "doubts": ["Some of these results are doubtful; see the notes after them."], "notes_on_the_results": {"doubts": ["At charge +3 in cell 1, the film ends 0.16 eV lower in r²SCAN once the guest is taken out again, and that gain isn't counted.", "At charge +3, the cells' sites rank quite differently in DD-PBE0 than in r²SCAN, so the mean there is probably too high, and its levels unsure."]}, "run_times": ["the guest's starting places, by geometry alone, 2 runs: 11 to 12 s each on 4 vCPUs (AMD EPYC 9755).", "relaxations with a learned potential, and not DFT, 20 runs (111 atoms): 5 to 23 s each on one shared H100.", "relaxations at each charge, in r²SCAN at the searches' cutoff, in our DFT code, 2 runs (111 atoms): 169 to 176 s each on one H100.", "relaxations at each charge, in r²SCAN at the searches' cutoff, in our DFT code, 5 runs (111 atoms): 48 to 436 s each on 4 vCPUs (AMD EPYC 9755).", "single points in r²SCAN, then r²SCAN+rVV10, then PBEsol, with the search for lower states, in our DFT code, 12 runs (110 to 111 atoms): 56 to 185 s each on 8 vCPUs (AMD EPYC, AMD EPYC 9755).", "single points in HSE06, then DD-PBE0, with the search for lower states, in our DFT code, 2 runs (110 atoms): 13 to 14 s each on one H200.", "relaxations of the film with the guest taken out, in r²SCAN at the searches' cutoff, in our DFT code, 2 runs (110 atoms): 392 to 804 s each on 4 vCPUs (AMD EPYC 9755).", "single points in r²SCAN, with the search for lower states, in our DFT code, 2 runs (110 atoms): 97 to 175 s each on 8 vCPUs (AMD EPYC 9755).", "single points in HSE06, then DD-PBE0, with the search for lower states, in our DFT code, 10 runs (111 atoms): 14 to 44 s each on one H100.", "the free atom in r²SCAN, in our DFT code (1 atoms): 38 s on 8 vCPUs (AMD EPYC).", "the free atom in r²SCAN+rVV10, in our DFT code (1 atoms): 64 s on 8 vCPUs (AMD EPYC).", "the free atom in PBEsol, in our DFT code (1 atoms): 25 s on 8 vCPUs (AMD EPYC).", "the free atom in HSE06, in our DFT code (1 atoms): 30 s on 8 vCPUs (AMD EPYC).", "the free atom in DD-PBE0, in our DFT code (1 atoms): 38 s on 8 vCPUs (AMD EPYC 9755).", "the guest's own crystal, relaxed in r²SCAN, in our DFT code (2 atoms): 23 s on 8 vCPUs (AMD EPYC).", "the guest's own crystal, relaxed in r²SCAN+rVV10, in our DFT code (2 atoms): 21 s on 8 vCPUs (AMD EPYC).", "the guest's own crystal, relaxed in PBEsol, in our DFT code (2 atoms): 15 s on 8 vCPUs (AMD EPYC)."]}